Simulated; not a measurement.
{"formula": "Y6IrGe2", "space_group": "P-62m", "property": "Mössbauer parameters", "of": {"nucleus": "193Ir"}, "method": {"name": "r²SCAN", "program": "dft", "known_error": "These runs use the DFT code's usual PAW data, as the ground state did."}, "notes": ["The hyperfine field rests on the calculated magnetic order, leaves out its orbital and dipolar parts, which can be as large, and isn't given as a value. It has hardly been tested at this nucleus, and may be several times off.", "Spin–orbit coupling is left out, which can move the gradients at and beside Ir. In our tests it moved some heavy elements' by next to nothing, and Bi's in Bi₂Se₃ by over half.", "The gradients are those of the magnetic state, whose order, uneven filling of the orbitals or slight distortion can give a site a gradient or an asymmetry that the structure's symmetry forbids.", "The remaining notes are on the crystal's structure and ground state.", "r²SCAN can give a metal moments that are too large, or that the real one lacks, and can choose the wrong order."], "values": {"sites": {"Ir": {"isomer_shift_mm_per_s": 2.13, "quadrupole_splitting_mm_per_s": 2.18, "Vzz_1e21_V_per_m2": 14.2, "asymmetry": 0, "Vzz_axis": "along c", "contact_hyperfine_field_T": null}}}, "structure": {"cell": {"a": 7.855, "c": 4.281}, "sites": [["Y", "3f", 0.4039, 0, 0], ["Y", "3g", 0.7476, 0, 0.5], ["Ir", "1a", 0, 0, 0], ["Ge", "2d", "1/3", "2/3", 0.5]], "relaxed_in": "r²SCAN", "starting_structure": "a calculated one from the Open Quantum Materials Database"}, "ground_state": {"method": "r²SCAN", "program": "dft", "energy_above_hull_meV_per_atom": 62, "magnetic_order": "ferromagnetic"}, "notes_on_the_results": {"notes": ["The parameters are for atoms at rest. Velocities are for the γ ray of 73 keV. The splitting has the sign of eQVzz, for the ground level's tabulated quadrupole moment Q of +751 mb (Stone, IAEA, INDC(NDS)-0833, 2021).", "At Ir the calculation gives a contact hyperfine field of +19.8 T, counted as positive along the crystal's net spin moment.", "By Löwdin's projections in the DFT code, Ir's d orbitals hold 8.04 electrons, and dxy + dx²−y² − (dxz + dyz)/2 − dz² is −0.01, with z along the axis of Vzz. These counts move charge from anions to cations, so they compare only between sites with like neighbours, and to about 0.03 electron. A positive imbalance makes Vzz more positive, but uneven p orbitals, which aren't counted, often outweigh it.", "The isomer shift is against Ir metal, from the density at the nucleus by a straight line that is fitted to the measured shifts of 7 sites. So few sites make the known error itself unsure, and five of them are complex ions, which we calculated in salts of our own choice."]}, "run_times": {"this_property": ["r²SCAN single point with electric field gradients (9 atoms, 2,299 k-points, spin-polarised): 2.4 min on 16 vCPUs (Intel Xeon).", "r²SCAN single point with electric field gradients on a coarser k-mesh as a check (9 atoms, 960 k-points, spin-polarised): 2.6 min on 4 vCPUs (Intel Xeon).", "r²SCAN single point (9 atoms, 588 k-points, spin-polarised): 67 s on 16 vCPUs (AMD EPYC).", "Together these used 67 vCPU-minutes."]}}